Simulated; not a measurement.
{"material": "amorphous SiO₂/largely crystalline HfO₂ with an oxide layer of 75% Eu and 25% La", "family": "dipole layers between amorphous silica and largely crystalline hafnia", "design": {"dopant": "Eu", "codopant": "La", "share": 25}, "added_cations_1e14_per_cm2": {"Eu": 5.44, "La": 1.81}, "method": "Learned potentials made this structure. NEP89 quenched the two films, and PET-MAD relaxed them, and then, with every mass set to 25 u, melted the middle of the stack at 5000 K, held it at 3200 K for 4.5 ps, cooled it to 1400 K in 9 ps and then to 100 K, and relaxed it. r²SCAN in VASP at 420 eV (PAW, Γ point, dipole correction) then relaxed it for up to 12 steps, towards 0.12 eV/Å. Atoms tagged 0 stayed where the potentials put them, and those tagged 2 moved as one body. A threshold shift is the vacuum step of a blank, which is the same stack with a layer of HfO₂, less this stack's. The learned potential is poor for open 4f shells, so it melted Y in place of Eu, and only the DFT relaxation tells the two apart. There Eu is trivalent, with its 4f electrons held in the core, so their levels are left out of the gap. Our DFT code has no PAW file of Eu, Gd or Yb with 4f in the core, so VASP calculated these cells. The undoped ones are our DFT code's.", "check_against_measurements": "This method missed its check: for six elements, differences between mean shifts were 0.32 V off, where 0.25 was allowed and predicting no change gives 0.44. That supports a large change's direction, and not its size. The other quantities are unchecked. No measured shift was compared for Eu.", "limits": "There is no silicon channel, gate metal or fixed charge, and the layer was put at the interface by hand. The potentials have no explicit long-range electrostatics. PET-MAD's energies favour large dipoles more than r²SCAN's do, so it probably exaggerates differences between layers. The slab's free faces can set its gap. The melt's height is fixed by an assumed volume for each oxide, which the added thickness mostly repeats.", "note": "This is one small glass. Its step scatters from glass to glass by 0.6 to 1.2 V, depending on the layer, so only the mean of many is a prediction. A state's shares are of its weight inside VASP's PAW spheres, and another division would give other shares.", "zero_of_the_shifts": "The blank only adds HfO₂ to HfO₂, which should shift nothing, yet its vacuum step lies 0.26 ± 0.05 V from that of the stack with no layer, for an unknown cause. So the zero of these shifts is unsure by about that much, and those from the blank were mostly more negative than the measured ones.", "threshold_shift_of_all_cells_V": {"mean": -0.453, "standard_error": 0.068, "cells": 128, "mean_from_the_stack_with_no_layer": -0.188}, "r2SCAN": {"vacuum_step_hafnia_less_silica_eV": 0.378, "slab_gap_eV": 3.698, "highest_filled_state_shares": {"Si": 0.0, "O": 0.94, "Hf": 0.05, "Eu": 0.0, "La": 0.0}, "lowest_empty_state_shares": {"Si": 0.4, "O": 0.53, "Hf": 0.01, "Eu": 0.05, "La": 0.01}, "threshold_shift_V": -1.906, "largest_force_left_eV_per_angstrom": 0.289, "dopants": {"Eu": {"effective_coordination_number": 5.54, "oxygen_bond_angstrom": 2.313, "share_of_its_oxygens_on_Si": 0.3, "share_of_its_oxygens_on_Hf": 0.74}, "La": {"effective_coordination_number": 5.31, "oxygen_bond_angstrom": 2.41, "share_of_its_oxygens_on_Si": 0.3, "share_of_its_oxygens_on_Hf": 0.8}}, "Si_O_Si_bridges": 42, "oxygens_on_one_Si": 11, "O_O_bonds": 0}, "structure_from_the_learned_potentials": {"cell_angstrom": [10.5, 10.5, 29.0], "elements": "Si O O O O O O O O O Si O Si O O Si Si Si O O O O Si O O O O O Si O O Si O O O Si Si O O O O O O O O Si O Si O O Si Si Si O Si Si Si Si O O Si O O Si O O O Si O O Si O O O Hf Hf Hf O O Hf Hf O O O O Hf O O O Hf O O Hf O O O Hf O O Hf Hf Hf O Hf O O O O Hf O Hf O O O Hf Hf O O O O Hf O Hf O Hf O O O O Hf O O O O O O O Hf O O O O Hf Hf O O O O O Eu O La O O Eu O O Eu O Eu Eu La Eu O", "tags": "10111111100010110000100100100100111111000100100010111111100011001100011121121111111122221112121212122121122122222111212221212212122211211121122211111111111111111111", "positions_angstrom": [[6.714, 3.612, 11.289], [1.604, 3.578, 8.512], [8.977, 1.878, 9.132], [0.266, 3.018, 10.651], [8.301, 3.886, 10.872], [8.039, 10.173, 10.147], [6.716, 1.932, 11.109], [5.811, 4.457, 10.209], [5.133, 9.221, 10.546], [5.848, 6.997, 8.875], [1.526, 3.075, 6.979], [8.261, 9.441, 5.248], [9.257, 2.665, 10.472], [1.726, 1.472, 6.914], [9.666, 6.851, 11.792], [10.04, 6.658, 10.23], [8.939, 3.014, 5.894], [4.393, 4.19, 6.921], [9.164, 0.213, 7.371], [5.529, 4.785, 5.862], [3.678, 1.005, 10.3], [5.599, 0.946, 6.076], [9.341, 0.075, 5.753], [3.971, 8.134, 12.763], [7.541, 5.536, 7.432], [2.897, 3.779, 6.315], [3.947, 2.009, 12.775], [0.413, 10.182, 5.491], [8.28, 0.438, 8.691], [6.418, 7.565, 12.176], [4.138, 5.215, 8.154], [7.196, 8.347, 5.88], [0.676, 5.442, 10.17], [7.383, 10.337, 12.788], [0.389, 10.361, 10.153], [0.236, 0.41, 11.676], [1.211, 9.195, 9.315], [6.523, 3.946, 12.836], [1.435, 9.415, 7.731], [3.192, 10.084, 5.843], [8.231, 4.339, 5.19], [10.338, 9.988, 12.909], [5.116, 2.912, 7.617], [6.744, 0.899, 8.406], [8.587, 6.633, 9.464], [7.1, 5.345, 5.872], [7.702, 2.66, 6.918], [7.386, 6.855, 8.376], [2.704, 9.132, 9.89], [7.171, 6.848, 5.192], [1.388, 3.979, 10.04], [4.983, 5.723, 9.499], [2.997, 1.924, 11.482], [3.195, 3.382, 14.902], [4.048, 10.029, 9.661], [1.596, 3.693, 14.882], [7.63, 0.632, 11.458], [1.708, 10.411, 6.475], [7.702, 8.119, 7.409], [9.097, 1.572, 5.102], [3.947, 1.994, 14.442], [8.085, 2.501, 15.756], [4.488, 10.1, 8.072], [6.295, 1.896, 7.214], [0.346, 7.875, 9.544], [1.604, 1.196, 12.052], [5.653, 8.899, 5.898], [4.717, 10.113, 6.463], [10.487, 3.394, 6.405], [2.698, 3.432, 10.858], [4.942, 7.88, 11.518], [4.284, 6.557, 10.695], [4.62, 5.97, 23.898], [1.028, 5.972, 20.266], [8.002, 6.421, 16.27], [6.059, 9.474, 22.371], [10.407, 9.545, 17.904], [6.828, 7.177, 17.768], [9.6, 10.403, 16.268], [7.464, 0.68, 19.67], [2.44, 7.618, 19.813], [6.327, 0.882, 18.008], [3.559, 3.889, 18.043], [6.193, 6.072, 20.159], [2.179, 5.972, 23.846], [0.809, 2.473, 22.366], [9.871, 9.472, 23.898], [4.944, 0.723, 22.08], [0.781, 4.246, 18.312], [4.862, 2.38, 18.618], [8.703, 9.478, 18.989], [10.193, 7.723, 22.083], [3.623, 9.563, 17.006], [4.946, 7.722, 22.084], [1.616, 9.326, 16.403], [10.195, 4.223, 22.082], [1.395, 7.181, 16.023], [2.179, 2.473, 23.839], [3.468, 5.908, 19.661], [8.725, 4.221, 23.475], [6.062, 2.472, 22.376], [6.896, 3.789, 14.832], [9.871, 5.972, 23.897], [7.313, 7.705, 19.706], [3.817, 8.466, 18.642], [4.945, 4.221, 22.083], [2.22, 0.72, 21.884], [8.524, 5.145, 14.67], [0.81, 5.973, 22.372], [2.179, 9.476, 23.844], [3.473, 4.22, 23.472], [7.43, 2.475, 23.854], [7.473, 4.218, 21.891], [9.796, 7.226, 16.86], [2.322, 4.151, 19.683], [10.285, 5.967, 18.566], [7.472, 0.728, 21.891], [1.307, 9.486, 20.111], [7.472, 7.722, 21.89], [4.62, 9.472, 23.895], [3.473, 0.721, 23.469], [1.044, 3.896, 13.376], [6.059, 5.971, 22.373], [6.216, 2.315, 20.241], [3.474, 7.721, 23.473], [7.429, 9.476, 23.844], [6.372, 9.446, 20.267], [2.223, 4.224, 21.885], [8.668, 2.2, 19.115], [8.724, 7.722, 23.474], [9.873, 2.471, 23.895], [10.193, 0.722, 22.08], [3.486, 0.732, 18.153], [0.643, 0.832, 18.244], [4.62, 2.47, 23.898], [3.503, 2.425, 20.102], [1.0, 2.515, 20.292], [2.066, 0.923, 19.741], [7.43, 5.973, 23.846], [8.799, 4.838, 17.594], [3.407, 7.29, 16.166], [2.222, 7.722, 21.889], [0.81, 9.472, 22.37], [8.725, 0.722, 23.474], [9.234, 1.396, 11.621], [1.151, 7.558, 18.225], [5.499, 2.144, 14.947], [7.632, 7.924, 14.898], [0.542, 7.518, 14.328], [10.352, 5.617, 13.564], [1.228, 5.159, 15.579], [5.148, 7.509, 14.558], [3.13, 0.705, 15.005], [6.118, 5.416, 15.739], [4.907, 5.746, 18.006], [0.782, 2.436, 15.562], [6.096, 3.94, 18.159], [8.349, 8.346, 12.918], [8.831, 6.352, 19.813], [9.871, 2.718, 17.354], [0.913, 0.289, 14.895], [7.146, 0.323, 15.879], [7.629, 4.203, 19.616], [5.235, 9.45, 15.901]]}, "structure_after_r2SCAN": {"cell_angstrom": [10.5, 10.5, 29.0], "elements": "Si O O O O O O O O O Si O Si O O Si Si Si O O O O Si O O O O O Si O O Si O O O Si Si O O O O O O O O Si O Si O O Si Si Si O Si Si Si Si O O Si O O Si O O O Si O O Si O O O Hf Hf Hf O O Hf Hf O O O O Hf O O O Hf O O Hf O O O Hf O O Hf Hf Hf O Hf O O O O Hf O Hf O O O Hf Hf O O O O Hf O Hf O Hf O O O O Hf O O O O O O O Hf O O O O Hf Hf O O O O O Eu O La O O Eu O O Eu O Eu Eu La Eu O", "tags": "10111111100010110000100100100100111111000100100010111111100011001100011121121111111122221112121212122121122122222111212221212212122211211121122211111111111111111111", "positions_angstrom": [[6.645, 3.569, 11.295], [1.604, 3.578, 8.512], [8.932, 1.904, 9.127], [0.22, 3.027, 10.601], [8.268, 3.865, 11.0], [8.042, 10.149, 10.127], [6.703, 1.896, 11.062], [5.82, 4.447, 10.175], [5.153, 9.223, 10.485], [5.848, 6.997, 8.875], [1.526, 3.075, 6.979], [8.261, 9.441, 5.248], [9.212, 2.666, 10.483], [1.726, 1.472, 6.914], [9.613, 6.809, 11.692], [10.054, 6.645, 10.169], [8.939, 3.014, 5.894], [4.393, 4.19, 6.921], [9.164, 0.213, 7.371], [5.529, 4.785, 5.862], [3.662, 1.014, 10.246], [5.599, 0.946, 6.076], [9.341, 0.075, 5.753], [3.887, 8.185, 12.632], [7.541, 5.536, 7.432], [2.897, 3.779, 6.315], [3.88, 1.895, 12.744], [0.413, 10.182, 5.491], [8.28, 0.438, 8.691], [6.375, 7.525, 12.111], [4.138, 5.215, 8.154], [7.196, 8.347, 5.88], [0.685, 5.434, 10.126], [7.372, 10.324, 12.786], [0.342, 10.361, 10.05], [0.193, 0.38, 11.579], [1.212, 9.184, 9.3], [6.316, 3.839, 12.825], [1.435, 9.415, 7.731], [3.192, 10.084, 5.843], [8.231, 4.339, 5.19], [10.291, 9.905, 12.761], [5.116, 2.912, 7.617], [6.744, 0.899, 8.406], [8.623, 6.611, 9.384], [7.1, 5.345, 5.872], [7.702, 2.66, 6.918], [7.386, 6.855, 8.376], [2.695, 9.142, 9.89], [7.171, 6.848, 5.192], [1.38, 3.968, 10.04], [4.982, 5.716, 9.493], [2.954, 1.887, 11.442], [3.063, 3.305, 14.813], [4.04, 10.033, 9.65], [1.472, 3.623, 14.742], [7.6, 0.591, 11.441], [1.708, 10.411, 6.475], [7.702, 8.119, 7.409], [9.097, 1.572, 5.102], [3.795, 1.891, 14.399], [7.929, 2.371, 15.56], [4.488, 10.1, 8.072], [6.295, 1.896, 7.214], [0.372, 7.857, 9.508], [1.548, 1.164, 11.95], [5.653, 8.899, 5.898], [4.717, 10.113, 6.463], [10.487, 3.394, 6.405], [2.682, 3.407, 10.845], [4.925, 7.886, 11.455], [4.247, 6.553, 10.652], [4.292, 5.842, 23.623], [0.73, 5.863, 20.026], [7.773, 6.362, 16.126], [5.731, 9.345, 22.096], [10.138, 9.371, 17.762], [6.565, 7.106, 17.559], [9.349, 10.25, 16.087], [7.142, 0.544, 19.448], [2.195, 7.464, 19.576], [6.026, 0.752, 17.78], [3.262, 3.755, 17.823], [5.89, 5.962, 19.884], [1.85, 5.844, 23.572], [0.48, 2.344, 22.091], [9.543, 9.343, 23.622], [4.616, 0.594, 21.805], [0.526, 4.168, 18.073], [4.561, 2.234, 18.36], [8.406, 9.382, 18.76], [9.865, 7.594, 21.808], [3.38, 9.423, 16.788], [4.617, 7.592, 21.809], [1.358, 9.195, 16.246], [9.866, 4.094, 21.807], [1.107, 7.123, 15.817], [1.85, 2.344, 23.564], [3.175, 5.754, 19.481], [8.397, 4.092, 23.2], [5.734, 2.343, 22.101], [6.671, 3.678, 14.819], [9.543, 5.843, 23.622], [7.036, 7.599, 19.476], [3.563, 8.303, 18.408], [4.616, 4.092, 21.808], [1.892, 0.591, 21.609], [8.263, 5.051, 14.55], [0.482, 5.844, 22.096], [1.85, 9.347, 23.569], [3.144, 4.091, 23.197], [7.101, 2.346, 23.578], [7.144, 4.089, 21.616], [9.519, 7.237, 16.761], [2.036, 4.014, 19.448], [10.025, 5.87, 18.357], [7.144, 0.599, 21.616], [0.97, 9.329, 19.767], [7.143, 7.593, 21.615], [4.291, 9.342, 23.62], [3.144, 0.592, 23.194], [0.976, 3.754, 13.211], [5.731, 5.842, 22.098], [5.884, 2.189, 19.972], [3.145, 7.592, 23.198], [7.101, 9.347, 23.569], [6.06, 9.319, 20.012], [1.894, 4.095, 21.61], [8.368, 2.017, 18.92], [8.396, 7.593, 23.199], [9.545, 2.342, 23.62], [9.865, 0.593, 21.804], [3.214, 0.575, 17.945], [0.402, 0.683, 17.965], [4.292, 2.341, 23.623], [3.193, 2.291, 19.843], [0.691, 2.379, 20.007], [1.776, 0.8, 19.484], [7.101, 5.844, 23.571], [8.538, 4.776, 17.367], [3.119, 7.26, 15.877], [1.894, 7.593, 21.614], [0.481, 9.344, 22.095], [8.397, 0.593, 23.199], [9.216, 1.37, 11.59], [0.993, 7.321, 17.949], [5.323, 2.031, 14.941], [7.399, 7.923, 14.863], [0.01, 7.418, 14.208], [10.086, 5.388, 13.381], [1.052, 5.107, 15.366], [5.0, 7.42, 14.422], [2.958, 0.618, 14.954], [5.891, 5.381, 15.579], [4.616, 5.661, 17.763], [0.632, 2.393, 15.41], [5.817, 3.752, 17.799], [8.42, 8.29, 12.978], [8.556, 6.28, 19.573], [9.648, 2.576, 17.19], [0.69, 0.232, 14.795], [6.963, 0.152, 15.731], [7.337, 4.068, 19.348], [5.007, 9.347, 15.723]]}, "run_times": ["melt and quench of 2 cells with the learned potential PET-MAD, 64 runs (164 atoms): 1,841 to 7,386 s each on 4 vCPUs (AMD EPYC, Intel Xeon).", "r²SCAN relaxation in VASP, 128 runs (164 atoms): 1,684 to 7,032 s each on 16 vCPUs (AMD EPYC, Intel Xeon).", "HSE06 single point in VASP, 4 runs (164 atoms): 1,469 to 5,395 s each on 16 vCPUs (AMD EPYC, Intel Xeon)."]}